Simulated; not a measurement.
{"formula": "W2N", "space_group": "P6_3/mmc", "property": "core-level shift in X-ray photoemission", "of": {"line": "N 1s", "reference": "TiN, in space group 225"}, "method": {"name": "r²SCAN without spin–orbit coupling, with a core electron lifted to the Fermi level on one atom in a supercell of 54 atoms, and the valence electrons relaxed (ΔSCF). Our own script subtracts the reference crystal's result", "program": "VASP 6.6.1", "known_error": "In our tests on 43 lines of metals it missed the measured shifts by 0.3 eV on average, and Pd's and Pt's in intermetallics were about 0.6 too high."}, "notes": ["A positive shift is a higher binding energy than the reference's. The initial-state part is from the level's depth in the ground state, and the screening part is positive where the hole is screened less well than in the reference. Satellites, vibrations and surfaces are left out.", "The level's depth is from the crystal's own cell, and the screening part from two runs of the supercell with the same settings, with the hole and without. There the hole's atom is a species of its own, and the others may have softer PAW files.", "The reference was calculated at its measured structure."], "structure": {"cell": {"a": 2.85, "c": 10.33}, "sites": [["W", "4f", "1/3", "2/3", 0.6118], ["N", "2c", "1/3", "2/3", 0.25]], "relaxed_in": "r²SCAN", "starting_structure": "a calculated one from the Alexandria database"}, "values": {"binding_energy_from_the_fermi_level_eV": 398.05, "binding_energy_shift_eV": 0.88, "initial_state_part_eV": 0.84, "screening_part_eV": 0.04, "counted_from": "the Fermi level", "reference_counted_from": "the Fermi level"}, "ground_state": {"method": "r²SCAN", "program": "our DFT code", "energy_above_hull_meV_per_atom": 72, "magnetic_order": "none"}, "run_times": {"this_property": ["VASP, r²SCAN ground state with its core levels, 2 runs: 38 s (6 atoms, 1,445 k-points) and 46 s (2 atoms, 22×22×22 k-mesh) on 16 vCPUs (AMD EPYC).", "VASP, r²SCAN ΔSCF core-level binding energy from a ground state and a core-hole run, 2 runs (54 atoms): 6.1 min (4×4×4 k-mesh) and 6.6 min (48 k-points) on 16 vCPUs.", "Together these used 3.8 vCPU-hours.", "Its runs, timed or not, include those on its reference."]}}